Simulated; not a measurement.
{"formula": "Dy2O3", "space_group": "Ia-3", "property": "point defect", "of": {"defect": "B on Dy's site", "site": ["Dy", "8a", 0, 0, 0]}, "method": {"name": "DD-RSH-CAM supercell at one k-point, with the atoms relaxed from where r²SCAN left them after a search in PBEsol, and corrected for its size, with r²SCAN's changes of energy in a larger supercell of 160 atoms", "program": "VASP 6.6.1, with our DFT code for the band gap and the permittivities, and pydefect 0.10.1 for the correction", "known_error": "This sort of defect wasn't checked systematically, but donors' levels deeper than 0.1 eV were 0.4 eV from measured ones on average, and anion vacancies' 0.2 eV; those tests had no larger supercell and no relaxation in the hybrid. This method failed a later check on impurities of many sorts, though it would have passed without the cases in Ge. It missed 6 of 24 measured levels, and we allowed at most a fifth. With each missed one put at a band edge, it was off by 19% of the gap on average, and a guess of mid-gap by 28%. That leaves out 82 more, which it hadn't settled or hadn't been run for. Of the 17 in hosts other than Ge it missed 3, and was off by 14%, against that guess's 25%."}, "notes": ["An electron that might trap itself beside it wasn't sought. Only the nearest neighbours are listed, so longer bonds may be left out. An element's sites are numbered in the order in which the structure lists them.", "The remaining notes are on the crystal's structure and ground state.", "Dy is calculated as trivalent, with its 4f electrons held in the core, so their moment and levels are left out. Its PAW file is pslibrary's, regenerated with an added f projector that was set by agreement with VASP.", "The gap in r²SCAN is usually too narrow, but the 4f levels that are left out, above all Pr's and Tb's, can really lie inside a wide gap, and make the real one narrower still."], "caution": "Some of these results are doubtful; see the notes after them.", "values": {"host_band_gap_eV": 6.91, "stable_charges": null, "transition_levels": [{"charges": "+4/+3", "above_valence_band_eV": 1.61, "below_conduction_band_eV": 5.3}, {"charges": "+3/+1", "above_valence_band_eV": null, "below_conduction_band_eV": null}, {"charges": "+1/0", "above_valence_band_eV": 2.35, "below_conduction_band_eV": 4.56}, {"charges": "0/-1", "above_valence_band_eV": 6.13, "below_conduction_band_eV": 0.78}, {"charges": "-1/-2", "above_valence_band_eV": 6.64, "below_conduction_band_eV": 0.27}], "capture_of_a_carrier": {"charge_before": 1, "captures": "electron", "zero_phonon_line_eV": 4.56, "relaxation_energy_eV": 1.48, "mean_phonon_energy_meV": 44, "huang_rhys_factor": 33.7, "classical_barrier_to_nonradiative_capture_eV": 1.61, "emission_peak_if_radiative_eV": 3.08, "emission_width_at_300_K_eV": 0.72}}, "structure": {"cell": {"a": 10.598}, "sites": [["Dy", "8a", 0, 0, 0], ["Dy", "24d", 0.2825, 0, 0.25], ["O", "48e", 0.0986, 0.141, 0.6295]], "relaxed_in": "r²SCAN", "starting_structure": "a calculated one from the Materials Project"}, "ground_state": {"method": "r²SCAN", "program": "our DFT code", "energy_above_hull_meV_per_atom": 0, "magnetic_order_without_4f_moments": "none"}, "notes_on_the_results": {"notes": ["Charges from +4 to −2 were calculated, in a supercell of 80 atoms whose images lie 10.6 Å apart. There, at one mean-value k-point, away from Γ, VASP relaxed 83 defect structures with PBEsol, and then, with r²SCAN, the best at each charge that the defect held. A relaxation stops, often at its first step in the second functional, once it is predicted to gain under 4 meV more in the first or 8 meV in the second, and that gain is counted. One that runs out of steps may have up to 50 meV left. The size correction (after Kumagai and Oba) uses a static permittivity of 12.8. Each of two sites of Dy had its own search through the charges. The numbers here are for the site Dy1, on which the defect costs least in r²SCAN, to within 0.1 eV, in mid-gap.", "VASP then relaxed the perfect cell and eight of the defect's structures in DD-RSH-CAM, on the same lattice. The perfect cell's atoms moved by up to 0.02 Å, which gained 0.08 eV, and the defect's structures were given the same moves beforehand. The valence-band top is the perfect cell's highest level, moved by r²SCAN's step from its k-point to the true top. The gap of 6.91 eV is DD-RSH-CAM's by our DFT code on r²SCAN's structure, plus the 0.02 eV by which relaxing widened it at the cell's k-point. The 4f electrons of Dy are held in the core, so any band edge, level or trapping that they would bring is left out. DD-RSH-CAM's share of exact exchange falls from 100% at short range to 26% at long range, which is the inverse of the crystal's electronic permittivity, and is half way between at 0.4 Å.", "At a charge of +2 it was run only without spin, between two states that have spin. So a lower state there may have been missed, and the level that skips it isn't settled.", "With r²SCAN, VASP also relaxed the states that are stable or nearly so in a larger supercell, of 160 atoms whose images lie 15.0 Å apart, and corrected them likewise. That changed their energies by +0.03 eV at +4, +0.04 eV at +3, −0.05 eV at +2, 0.00 eV at +1, +0.05 eV at 0, +0.07 eV at −1 and +0.04 eV at −2. DD-RSH-CAM wasn't run in that cell, and its energies at those charges are given the same changes.", "As the Fermi level rises through the gap, the defect's charge seems to go from +4 to +3, then +1, then 0, then −1, then −2. (+4/+3) lies 1.61 eV above the valence-band top and 5.30 eV below the conduction-band bottom. (+3/+1) isn't settled, and came out 1.75 eV above the valence-band top and 5.16 eV below the conduction-band bottom. It takes more than one electron at once (negative U), and there the charge +2 lies 0.51 eV higher. (+1/0) lies 2.35 eV above the valence-band top and 4.56 eV below the conduction-band bottom. (0/−1) lies 6.13 eV above the valence-band top and 0.78 eV below the conduction-band bottom. (−1/−2) lies 6.64 eV above the valence-band top and 0.27 eV below the conduction-band bottom.", "Counting from the valence-band top, the study from r²SCAN's energies, in HSE06's gap of 5.5 eV, has (+4/+1) unsettled at 0.49 eV; (+1/0) at 1.33 eV; (0/−1) at 5.04 eV. That puts (+1/0) 4.16 eV and (0/−1) 0.45 eV below HSE06's conduction-band bottom. That study's energy at a charge of +1 isn't plain r²SCAN's, whose self-interaction tends to spread a carrier. The trapped hole's energy is taken from its orbital, as calculated in the same structure without that carrier.", "At a charge of 0, it has 3 O at 1.37 to 1.41 Å, where Dy had 6 O at 2.28 Å (of which 3 O are now 3.51 to 3.72 Å away), and lies 1.3 Å off the site. At a charge of −1, with one unpaired electron and 74% of the atoms' spin on four Dy, it has 3 O at 1.36 to 1.41 Å, where Dy had 6 O at 2.28 Å (of which 3 O are now 3.44 to 3.72 Å away), and lies 1.3 Å off the site, and one O atom has moved 0.7 Å towards the defect's site. At a charge of +1, with one unpaired electron and 85% of the atoms' spin on one O, it has 3 O at 1.37 to 1.41 Å, where Dy had 6 O at 2.28 Å (of which 3 O are now 3.52 to 3.61 Å away), and lies 1.3 Å off the site. At a charge of −2, it has 3 O at 1.38 Å, where Dy had 6 O at 2.28 Å (of which 3 O are now 3.45 to 3.62 Å away), and lies 1.3 Å off the site. At a charge of +3, with one unpaired electron and 93% of the atoms' spin on two O, it has 3 O at 1.37 to 1.40 Å, where Dy had 6 O at 2.28 Å (of which 3 O are now 2.53 to 3.70 Å away), and lies 1.3 Å off the site, and one O atom has moved 1.6 Å off its site, and two O have formed a bond of 1.31 Å.", "At a charge of +2 it can rearrange, but the best such structure that was found misses being stable by 0.51 eV where it comes nearest: it has 4 O at 1.49 to 1.53 Å, where Dy had 6 O at 2.28 Å (of which 2 O are now 2.52 to 3.62 Å away), and lies 0.8 Å off the site, and one O atom has moved 2.0 Å towards the defect's site, and two O have formed a bond of 1.46 Å.", "The defect's own relaxation in DD-RSH-CAM gained 0.25 eV at +4, 0.31 eV at +3, 0.17 eV at +2, 0.16 eV at +1, 0.16 eV at 0, 0.17 eV at −1 and 0.20 eV at −2. With self-interaction taken out, the study in r²SCAN traps a hole 1.33 eV from the valence-band top, at a charge of +1. Methods can differ by half an eV or more on such a carrier, even on one structure.", "At a charge of +1 the defect can capture an electron from the conduction-band bottom, which frees 4.56 eV. The atoms then move, by 3.8 amu^½ Å in mass-weighted distance, and give 1.48 eV to phonons, so the emission peaks at 3.08 eV. Of that relaxation, 0.33 eV is the correction for the cell's size, mostly for the ions' polarisation beyond it. The motion and its forces are only those within the cell. By the forces that set off that motion, the phonons' mean energy is 44 meV, and so the Huang–Rhys factor is 34. That makes the band 0.60 eV wide at half its height in the cold, and 0.72 eV at 300 K. The two states' parabolas cross 1.6 eV up, which is the classical barrier to capture without light. Any error in DD-RSH-CAM's gap passes into these energies. Stiff modes rule the phonons' mean energy, so the Huang–Rhys factor is a lower bound. This hybrid's light wasn't checked against measurement.", "That near the conduction-band bottom, and at so high a charge, (−1/−2) may not lie in the gap at all, given the error of the correction for the cell's size.", "The levels on the other site are only for information, and are from r²SCAN's energies in the first supercell, counted from HSE06's valence-band top. On Dy2 it costs 0.01 eV less in mid-gap, and has (+4/+3) at 0.67 eV; (+3/+1) unsettled at 0.67 eV; (+1/0) at 1.27 eV; (0/−1) at 4.67 eV; (−1/−2) at 4.90 eV.", "In the study in r²SCAN, the last hole at a charge of +4 is bound hardly more deeply, if at all, than one that traps itself in the perfect crystal, which gains 0.48 eV with its self-interaction avoided. So it may belong or pass to the host, and that charge may not be stable. In our tests on nine oxides of Zn, Cd or main-group metals, DD-RSH-CAM's gap was always wider than the measured one, by 0.7 eV on average. So this gap may be too wide, and levels may lie nearer one edge or both than is given.", "This defect has no settled list of stable charges in HSE06 or DD-RSH-CAM, so the functionals aren't compared on those, or on whether it has donor or acceptor levels. Of the levels that can be compared, (+1/0) differs most: r²SCAN, HSE06 and DD-RSH-CAM put it 24%, 18% and 34% of the way up their gaps, and differ by 16% of the gap. Levels that aren't settled in r²SCAN, HSE06 or DD-RSH-CAM are left out of this comparison, and the functionals may differ more on those. These results aren't independent: each hybrid starts from r²SCAN's structures and spins and tries no other charge, and r²SCAN takes HSE06's band edges.", "The remaining notes are on the crystal's structure and ground state.", "Only estimates put some other structures of this formula higher, so one may still be lower. They rest partly on a stored DFT result in VASP's r²SCAN+rVV10, shifted by a fit to the scale of our DFT code's r²SCAN, and partly on a structure that a learned potential relaxed, and DFT didn't."]}, "run_times": {"this_property": ["Our DFT code, r²SCAN DFPT permittivity and Born charges with their ground state (40 atoms, 3×3×3 k-mesh): 87 s on 16 vCPUs (AMD EPYC).", "Our DFT code, RPA@r²SCAN dielectric matrix at one q-point with its ground state (40 atoms, 1 k-point, 2,483 empty bands, 100 eV screening cutoff): 50 s on 16 vCPUs (AMD EPYC).", "Our DFT code, DD-RSH-CAM single point (40 atoms, 2×2×2 k-mesh): 90 s on 16 vCPUs (AMD EPYC).", "Our DFT code, DD-RSH-CAM's screened stand-in single point with band energies (40 atoms, 2×2×2 k-mesh, bands at 2 k-points): 3.1 min on 16 vCPUs (AMD EPYC).", "Our DFT code, r²SCAN single point (40 atoms, 3×3×3 k-mesh): 10 s on 4 vCPUs (AMD EPYC).", "Our DFT code, HSE06 single point with band energies (40 atoms, 2×2×2 k-mesh, bands at 2 k-points): 2.6 min on 16 vCPUs (AMD EPYC).", "Our DFT code, r²SCAN single point with band energies (40 atoms, 32 k-points, bands at 4 k-points): 18 s on 4 vCPUs (AMD EPYC).", "Our DFT code, r²SCAN DFPT Γ-point phonons, permittivity and Born charges with their ground state (40 atoms, 3×3×3 k-mesh): 9.3 min on 16 vCPUs (AMD EPYC).", "pydefect, finite-size charge corrections, 119 runs: 2 to 5 s each on 4 vCPUs, summing to 4.9 min.", "Its runs, timed or not, include those on the perfect crystal, and the semilocal search for the defect's structures."]}}